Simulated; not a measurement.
{"formula": "Mn3VCl8", "space_group": "R-3m", "property": "a calculation that gave no result", "of": {"calculation": "magnetocrystalline anisotropy", "settings": {"functional": "r2SCAN", "self-consistent": false}}, "method": {"name": "magnetocrystalline anisotropy, for the crystal as relaxed in r²SCAN+U+rVV10 (U = 1.7 eV on Mn and 1 eV on V)", "program": "dft"}, "notes": ["The remaining notes are on the crystal's structure and ground state.", "In our tests on five chlorides and bromides, the gap in r²SCAN with a U was up to 1.5 eV too narrow.", "r²SCAN+U+rVV10 can choose the wrong magnetic order, or give one to a crystal that really has none."], "caution": "The crystal's structure or ground state is in some doubt; see the notes after the results.", "structure": {"cell": {"a": 7.32, "c": 17.476}, "sites": [["Mn", "9d", 0.5, 0, 0.5], ["V", "3b", 0, 0, 0.5], ["Cl", "6c", 0, 0, 0.2465], ["Cl", "18h", 0.1642, 0.8358, 0.5796]], "relaxed_in": "r²SCAN+U+rVV10 (U = 1.7 eV on Mn and 1 eV on V)", "starting_structure": "a calculated one from the Alexandria database"}, "ground_state": {"method": "r²SCAN+U+rVV10", "program": "dft", "energy_above_hull_meV_per_atom": 0, "magnetic_order": "antiferromagnetic", "kind_of_order_is_decided_in_this_method": false}, "notes_on_the_results": {"notes": ["The anisotropy is not settled, since the spins' response to spin–orbit coupling comes out unstable. An unstable response may be the method's fault, or the calculated collinear order may be no minimum.", "The remaining notes are on the crystal's structure and ground state.", "The magnetic order is undecided, since the lowest states are too close to rank with confidence.", "The gap depends on the order: in r²SCAN+U+rVV10 and on the same k-points, another state, with a net moment of 12.0 μB per formula unit, has a gap that is 0.10 eV narrower."]}, "run_times": {"this_calculation": ["r²SCAN single point with force-theorem magnetic anisotropy, stopped by an error, 3 runs (24 atoms, 25 k-points, spin-polarised): 47 to 93 s each on 16 vCPUs (Intel Xeon), summing to 3.1 min."]}}